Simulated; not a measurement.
{"formula": "CaPtTeO6", "space_group": "P312", "property": "spin–orbit splittings at the band edges", "method": {"name": "r²SCAN with spin–orbit coupling", "program": "dft", "known_error": "In our tests on 11 semiconductors with no atom heavier than tellurium, r²SCAN's split-off energies were typically 5% under the measured ones (in Carrier and Wei, arXiv:cond-mat/0403409), while its gaps are usually too narrow, and its spin splittings have had only one test against measurement (Sakano et al., arXiv:1205.3005)."}, "notes": ["The bands, and so the gap, were made self-consistent with spin–orbit coupling, with no atom moved.", "Coordinates of k are in the reciprocal axes of the conventional cell.", "The remaining notes are on the crystal's structure and ground state.", "In our tests on compounds of Rh, Ir, Pd, Pt or Au with oxygen or a halogen, the gap in r²SCAN was typically 30 to 50% narrower than HSE06's, which may itself be too wide."], "values": {"r²SCAN_gap_without_the_coupling_eV": 2.73, "r²SCAN_gap_with_the_coupling_eV": 2.67, "valence_top_at": "near k = (0.33, 0.33, 0.21)", "conduction_bottom_at": "near k = (0.67, −0.33, 0.25)", "valence_spin_splitting_meV": 52, "conduction_spin_splitting_meV": 92}, "structure": {"cell": {"a": 5.204, "c": 5.017}, "sites": [["Ca", "1a", 0, 0, 0], ["Pt", "1d", "1/3", "2/3", 0.5], ["Te", "1f", "2/3", "1/3", 0.5], ["O", "6l", 0.3677, 0.0099, 0.7133]], "relaxed_in": "r²SCAN", "starting_structure": "a calculated one, made by putting other elements into a structure from the Materials Project or the Crystallography Open Database and relaxing it with the learned potential PET-OMat"}, "ground_state": {"method": "r²SCAN", "program": "dft", "energy_above_hull_meV_per_atom": 0, "magnetic_order": "none"}, "notes_on_the_results": {"notes": ["Without the coupling, the valence edge at M has three levels within 978 meV. With it, the second pair of levels there lies 413 meV lower than the first, and the third 1.14 eV lower. The closest fit to one threefold level has a split-off energy of 500 meV. That doesn't count as a value, since levels so far apart may be unrelated, and fit by chance.", "Without the coupling, the conduction edge isn't a threefold level that lies clear of the other bands, so it gets no split-off energy.", "Spins at the valence edge: the band's two branches lie 52 meV apart, with their spins along [0 0 1]. The edge is a valley away from the k-points at which time reversal makes them meet, so it has no linear coefficient. Of such points the band comes nearest to the edge at M, 5.7 meV lower, near which its branches part by 2αk, with α of 0.13 eV Å along [0 1 0] and next to nothing across it.", "Spins at the conduction edge: the band's two branches lie 92 meV apart, with their spins along [0 0 1]. The edge is a valley away from the k-points at which time reversal makes them meet, so it has no linear coefficient. Of such points the band comes nearest to the edge at L, 173 meV higher, near which its branches part by 2αk, with α of 0.28 eV Å roughly along [0 1 0] and next to nothing across it."]}, "run_times": {"this_property": ["r²SCAN+SOC single point with band energies (9 atoms, 96 k-points, with a search for the band edges over many further k-points): 15 s on 16 vCPUs (AMD EPYC)."]}}